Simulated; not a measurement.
{"formula": "BaIn2O4", "space_group": "P2_1/c", "property": "point defect", "of": {"defect": "K on Ba's site", "site": ["Ba", "4e", 0.0799, 0.2438, 0.4384]}, "method": {"name": "r²SCAN supercell at one k-point, searched from several starting structures in PBEsol, relaxed in VASP, given its energies by single points in our DFT code, corrected for its size, and set against HSE06's band edges, with VASP's changes of energy in a larger supercell of 224 atoms", "program": "VASP 6.6.1 for the supercells' structures, with our DFT code for their energies, our DFT code for the band edges and the permittivity, and pydefect 0.10.1 for the correction", "known_error": "Twenty-four acceptors' levels were 0.26 eV from measured ones on average, and mostly too deep, and localised holes were up to 0.8 eV too deep; formation energies were 0.5 eV off for Schottky and Frenkel pairs, nearly all in halides, and a like calculation of neutral oxygen vacancies was 0.8 eV off; those tests had no larger supercell, with which 21 acceptors' error fell from 0.22 to 0.16 eV. All those tests but the oxygen vacancies' had VASP's energies for the supercells, and not our DFT code's. The cells weren't relaxed again in our DFT code, which would usually change the energies only slightly. A capture's relaxation and emission peak are more sensitive to that."}, "notes": ["The remaining notes are on the crystal's structure and ground state.", "The gap of an oxide of Zn, Cd, In or tetravalent Sn in r²SCAN is often half the real one."], "caution": "Some of these results are doubtful; see the notes after them.", "structure": {"cell": {"a": 10.424, "b": 5.847, "c": 14.478, "beta": 110.06}, "sites": [["Ba", "4e", 0.0799, 0.2438, 0.4384], ["Ba", "4e", 0.2461, 0.7436, 0.3092], ["In", "4e", 0.0821, 0.2433, 0.1864], ["In", "4e", 0.2729, 0.7496, 0.5701], ["In", "4e", 0.3784, 0.2457, 0.6929], ["In", "4e", 0.4445, 0.2462, 0.4462], ["O", "4e", 0.0089, 0.0175, 0.2677], ["O", "4e", 0.0914, 0.6948, 0.4463], ["O", "4e", 0.1881, 0.0419, 0.6149], ["O", "4e", 0.2155, 0.5069, 0.6543], ["O", "4e", 0.2833, 0.2025, 0.8168], ["O", "4e", 0.367, 0.5755, 0.9803], ["O", "4e", 0.419, 0.0523, 0.065], ["O", "4e", 0.4614, 0.5958, 0.1917]], "relaxed_in": "r²SCAN", "starting_structure": "a calculated one from the Materials Project"}, "values": {"host_band_gap_eV": 2.71, "stable_charges": [1, 0, -1], "transition_levels": [{"charges": "+1/0", "above_valence_band_eV": null, "below_conduction_band_eV": null}, {"charges": "0/-1", "above_valence_band_eV": 0.7, "below_conduction_band_eV": 2.01, "kind": "hole localised at the defect"}], "formation_energy_with_fermi_level_at_valence_band_top_eV": {"+1": 1.67, "0": 1.86, "-1": 2.56}, "formation_energy_with_fermi_level_in_mid_gap_eV": 1.21, "growth_for_these_energies": {"favours_the_defect": "most", "chemical_potentials_from_elements_at_0_K_eV": {"K": -2.09, "Ba": -4.7}, "in_equilibrium_with": ["O₂ gas at 1000 K and 1 bar", "solid Ba₂In₂O₅ from the Materials Project", "solid KInO₂ from the Materials Project"]}, "unpaired_electrons": {"+1": 0, "0": 1, "-1": 0}, "capture_of_a_carrier": {"charge_before": 0, "captures": "electron", "zero_phonon_line_eV": 2.01, "relaxation_energy_eV": 0.98, "mean_phonon_energy_meV": 39, "huang_rhys_factor": 25.1, "classical_barrier_to_nonradiative_capture_eV": 0.27, "emission_peak_if_radiative_eV": 1.02, "emission_width_at_300_K_eV": 0.58}}, "ground_state": {"method": "r²SCAN", "program": "our DFT code", "energy_above_hull_meV_per_atom": 20, "magnetic_order": "none"}, "notes_on_the_results": {"notes": ["Charges from +3 to −1 were calculated, in a supercell of 112 atoms whose images lie 11.7 Å apart. There, at one mean-value k-point, away from Γ, VASP relaxed 65 defect structures with PBEsol, and then, with r²SCAN, the best at each charge that the defect held. A relaxation stops, often at its first step in the second functional, once it is predicted to gain under 4 meV more in the first or 8 meV in the second, and that gain is counted. One that runs out of steps may have up to 50 meV left. The size correction (after Kumagai and Oba) uses a static permittivity of 16 to 33 by axis. Each of two sites of Ba had its own search through the charges. The numbers here are for the site Ba1, on which the defect costs least in r²SCAN, to within 0.05 eV, at a charge of 0.", "Aligned by the mean electrostatic potential, HSE06's valence-band top lies 0.72 eV below r²SCAN's, and its conduction-band bottom 0.16 eV above r²SCAN's, whose gap is 1.83 eV with the supercell's settings. Unless it is said below, a deep level stays put while those edges move, so its depth changes by that edge's shift.", "The formation energies and levels are from single points in our DFT code with r²SCAN, at the same k-point, on the structures that VASP relaxed: the perfect cell's and the defect's at charges of +1 and −1, and also as the trapped hole distorts it. The elements' energies are our DFT code's too, as the chemical potentials are. The structures, the spins, the orbitals that decide which states count, the changes in the larger supercell and the relaxation that follows a capture are VASP's. So are r²SCAN's own gap and band edges above, and the energy by which the perfect crystal traps a carrier, which therefore compares only roughly with the energies here. Any other structure's energy is VASP's, plus the two codes' difference at the nearest of those charges.", "With r²SCAN, VASP also relaxed the states that are stable or nearly so in a larger supercell, of 224 atoms whose images lie 14.7 Å apart, and corrected them likewise. That changed their energies by +0.09 eV at +1, +0.04 eV at 0 with the hole trapped, +0.04 eV at 0 with the hole trapped in another way and +0.01 eV at −1. The results include those changes, while the structures, the relaxation that follows a capture and any other state's energy are the first cell's. Counting from the valence-band top, the first cell alone gave (+1/0) unsettled at 0.24 eV; (0/−1) at 0.72 eV.", "The level (+1/0) isn't settled, since if the localised hole comes out too deep, it comes out too near the valence band. The crossing (+1/−1) doesn't depend on that, and lies 0.44 eV above the valence-band top. At the level (0/−1) the hole is localised on a single O (one with 3 Ba, 2 In and 1 K neighbours). Its energy is taken from the orbital that it empties, in the distorted cell with that orbital filled, since r²SCAN would spread it out, and moves with the valence-band top from r²SCAN to HSE06.", "At a charge of −1, it has 10 O at 2.76 to 3.35 Å, where Ba had 10 O at 2.64 to 3.33 Å. At a charge of +1, it has 8 O at 2.60 to 3.36 Å, where Ba had 7 O at 2.64 to 3.21 Å, and lies 0.3 Å off the site, and one O atom has moved 1.4 Å towards the defect's site, and two O have formed a bond of 1.55 Å. At a charge of 0 the defect has the localised hole. 78% of its orbital is on one O, with 7% on another O nearby. The first O's 2 bonds to In, of 2.12 Å, lengthen by 0.12 Å, its bond to K, of 2.76 Å, lengthens by 0.02 Å, and its 3 bonds to Ba, of 2.81 to 3.06 Å, lengthen by between 0.09 and 0.18 Å.", "At a charge of 0 the defect can capture an electron from the conduction-band bottom, which frees 2.01 eV. The atoms then move, by 3.8 amu^½ Å in mass-weighted distance, and give 0.98 eV to phonons, so the emission peaks at 1.02 eV. Of that relaxation, 0.29 eV is the correction for the cell's size, mostly for the ions' polarisation beyond it. The motion and its forces are only those within the cell. By the forces that set off that motion, the phonons' mean energy is 39 meV, and so the Huang–Rhys factor is 25. That makes the band 0.46 eV wide at half its height in the cold, and 0.58 eV at 300 K. The two states' parabolas cross 0.27 eV up, which is the classical barrier to capture without light. Any error in HSE06's gap passes into these energies. Stiff modes rule the phonons' mean energy, so the Huang–Rhys factor is a lower bound. In our tests in GaN, this method's emission peaks were 0.15 to 0.9 eV too low.", "The levels on the other site are only for information, and are from r²SCAN's energies in the first supercell, counted from HSE06's valence-band top. On Ba2 it costs 0.05 eV more in mid-gap, and has (+1/0) unsettled at 0.10 eV; (0/−1) at 0.70 eV, though that isn't settled. On Ba2 the levels aren't settled, since at a charge of +2 a run didn't finish or didn't settle. So a lower state on another site may have been missed.", "These further numbers aren't settled. A state at a charge of +3 isn't counted, since some of the charge is in a band. If it is counted, then by r²SCAN's own states, at +3, +2, +1, 0 and −1, without the trapped one, (+3/+1) lies 0.20 eV above the valence-band top. A carrier in a wide orbital is counted from its band edge there, and moves with it from r²SCAN to HSE06. The energy of so spread a hole depends on the cell. At its one k-point, the perfect crystal's highest filled level lies 0.02 eV below the valence-band top.", "By this method a hole also traps itself in the perfect crystal, by 0.39 eV, so no more than the rest of its depth binds it to the defect.", "These numbers aren't settled, and are only for information. Counted from the valence-band top, the runs put the level (+1/0) at 0.19 eV.", "O₂ is taken as no richer than at 1000 K and 1 bar, and all else is at 0 K. With the Fermi level less than 0.15 eV below the conduction-band bottom its energy is below zero, so it would form until it had pushed the Fermi level back.", "The charge 0 is stable by only 0.26 eV, which is within this method's error, so it may not be stable at all. This K has no valence electron left to give once the defect's charge is −1, so at +1 the further holes are on the host's atoms. Only the nearest neighbours are listed, so longer bonds may be left out. An element's sites are numbered in the order in which the structure lists them. HSE06 often makes so wide a gap too narrow, by a few tenths of an eV or, in the widest, by over 2 eV, so levels may lie further from one edge or both than is given, and one just inside the true gap may be missed. The edges' error also passes into the formation energies of charged states, and of those with a shallow or localised carrier.", "The remaining notes are on the crystal's structure and ground state.", "The crystal lies 20 meV per atom above another structure of this formula, one from OQMD in space group P2_1/m."]}, "run_times": {"this_property": ["Our DFT code, r²SCAN single point (56 atoms, 12 k-points): 59 s on 4 vCPUs (Intel Xeon Platinum 8124M).", "Our DFT code, HSE06 single point with band energies (56 atoms, 12 k-points, bands at 7 k-points): 13 min on 32 vCPUs (Intel Xeon).", "Our DFT code, r²SCAN single point with band energies (56 atoms, 30 k-points, bands at 4 k-points): 38 s on 4 vCPUs (Intel Xeon 6975P-C).", "Our DFT code, r²SCAN DFPT Γ-point phonons, permittivity and Born charges with their ground state (56 atoms, 18 k-points, further k-points of its own for the field's response): 10 min on 16 vCPUs (AMD EPYC).", "pydefect, finite-size charge corrections, 92 runs: 2 to 7 s each on 4 vCPUs, summing to 4.4 min.", "Our DFT code, r²SCAN single point, 4 runs (112 atoms, 1 k-point): from 2.2 min to 3.0 min (both of those: charged cell) on 4 vCPUs (Intel Xeon), summing to 11 min.", "Our DFT code, r²SCAN single point with band energies (56 atoms, 30 k-points, bands at 12 k-points): 2.3 min on 4 vCPUs (Intel Xeon).", "Its runs, timed or not, include those on the perfect crystal, and any on an element, but not those behind its hull of competing phases."]}}